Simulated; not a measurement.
{"formula": "C20H26N4", "space_group": "P-1", "property": "relaxed structure and formation energy", "method": {"name": "r²SCAN+rVV10", "program": "dft", "known_error": "On molecular and organic crystals with hydrogen in our tests, none with a Hubbard U, it put 14 formation energies 0.1 eV per atom below their measured enthalpies, and made volumes 5% too small, on average. Its competing phases and elements may have used any of our builds. Put on one zero, their energies agreed within 0.13 meV per atom in nine of ten, but about one magnetic run in fifty ended in another state."}, "notes": ["The hull is built from a list of measured and predicted phases of these elements, in the same method. Most of those were relaxed by a learned potential and then loosely by DFT, which in a few left the potential's cell as it was.", "The formation energy leaves out zero-point energy, which matters with so much hydrogen.", "The cohesive energy is relative to free atoms, and not to free molecules.", "An organic compound can lie far above the hull and still keep, since its bonds change only over high barriers.", "The groups are judged by their atoms' distances, and leave out bonds to metals.", "A label such as C1 counts that element's sites, in the structure's order.", "The formation energy is relative to graphite, H₂ molecules and N₂ molecules.", "Our list of phases has no other structure of this formula, so none was compared.", "In a crystal of molecules, the gap in r²SCAN+rVV10 was typically 35 to 45% narrower than by G₀W₀ in our tests."], "structure": {"cell": {"a": 6.785, "b": 7.72, "c": 9.708, "alpha": 67.97, "beta": 90.55, "gamma": 64.77}, "sites": [["C", "2i", 0.0136, 0.3966, 0.3772], ["C", "2i", 0.1092, 0.5123, 0.2821], ["C", "2i", 0.176, 0.0268, 0.1297], ["C", "2i", 0.2488, 0.3811, 0.2208], ["C", "2i", 0.3114, 0.4907, 0.9548], ["C", "2i", 0.3357, 0.0021, 0.2562], ["C", "2i", 0.3676, 0.8164, 0.4033], ["C", "2i", 0.3802, 0.4359, 0.1078], ["C", "2i", 0.4304, 0.5532, 0.8484], ["C", "2i", 0.4377, 0.0368, 0.7855], ["H", "2i", 0.0155, 0.0518, 0.1619], ["H", "2i", 0.0817, 0.67, 0.258], ["H", "2i", 0.1063, 0.5581, 0.5544], ["H", "2i", 0.163, 0.4859, 0.9182], ["H", "2i", 0.1484, 0.1606, 0.0239], ["H", "2i", 0.2104, 0.8392, 0.4395], ["H", "2i", 0.2459, 0.8845, 0.1091], ["H", "2i", 0.329, 0.0393, 0.7001], ["H", "2i", 0.3614, 0.1912, 0.7888], ["H", "2i", 0.3725, 0.5993, 0.7297], ["H", "2i", 0.439, 0.6734, 0.3838], ["H", "2i", 0.4493, 0.9207, 0.8963], ["H", "2i", 0.4828, 0.797, 0.4939], ["N", "2i", 0.0884, 0.2073, 0.3773], ["N", "2i", 0.2333, 0.1974, 0.2829]], "relaxed_in": "r²SCAN+rVV10", "before_relaxation": {"source": "a measured one from the Crystallography Open Database", "space_group": "P-1", "cell": {"a": 6.909, "b": 7.919, "c": 10.003, "alpha": 67.31, "beta": 89.29, "gamma": 65.61}, "sites": [["C", "2i", 0.0169, 0.3962, 0.3706], ["C", "2i", 0.1082, 0.5097, 0.2744], ["C", "2i", 0.1997, 0.0276, 0.1388], ["C", "2i", 0.2489, 0.3828, 0.2184], ["C", "2i", 0.3125, 0.4967, 0.9585], ["C", "2i", 0.343, 0.0088, 0.2627], ["C", "2i", 0.3639, 0.831, 0.4056], ["C", "2i", 0.3809, 0.4368, 0.1064], ["C", "2i", 0.4307, 0.5578, 0.8533], ["C", "2i", 0.4316, 0.0291, 0.7717], ["H", "2i", 0.0588, 0.0517, 0.1634], ["H", "2i", 0.0801, 0.6439, 0.2523], ["H", "2i", 0.0861, 0.5547, 0.576], ["H", "2i", 0.183, 0.494, 0.9268], ["H", "2i", 0.1884, 0.1395, 0.0496], ["H", "2i", 0.2237, 0.8543, 0.4313], ["H", "2i", 0.2614, 0.9036, 0.1252], ["H", "2i", 0.3448, 0.0401, 0.6918], ["H", "2i", 0.3671, 0.1537, 0.7846], ["H", "2i", 0.379, 0.603, 0.7458], ["H", "2i", 0.4258, 0.7066, 0.3924], ["H", "2i", 0.4406, 0.9177, 0.8603], ["H", "2i", 0.4552, 0.8205, 0.4828], ["N", "2i", 0.0936, 0.2106, 0.3772], ["N", "2i", 0.2388, 0.2011, 0.2843]]}}, "values": {"formation_energy_eV_per_atom": -0.053, "energy_above_hull_meV_per_atom": 154, "cohesive_energy_eV_per_atom": 4.73, "band_gap_eV": 4.09, "gap_is_direct": false, "least_direct_gap_eV": 4.21, "density_g_per_cm3": 1.28, "volume_Å3_per_atom": 8.35, "magnetic_order": "none", "covalent_groups_of_non_metals_per_formula_unit": {"C20H26N4": 1}, "dimensions_of_bonding": 0, "is_polar": false, "nearest_neighbours_Å": {"C–H": 1.08, "C–N": 1.33, "N–N": 1.35, "C–C": 1.39}, "neighbours": {"C1": "1 H at 1.08 Å, 1 N at 1.33 Å and 1 C at 1.40 Å (N–C–C 111°)", "C2, C5 and C9": "1 H at 1.08 Å and 2 C at 1.39 to 1.40 Å (C–C–C 105 to 121°)", "C3, C7 and C10": "3 H at 1.09 Å and 1 C at 1.53 Å", "C4": "1 N at 1.37 Å and 2 C at 1.39 and 1.47 Å", "C6": "1 N at 1.49 Å and 3 C at 1.53 Å", "C8": "3 C (2 at 1.40 and 1 at 1.47 Å)", "H1, H2, H3, H4, H5, H6, H7, H8, H9, H10, H11, H12 and H13": "1 C at 1.08 to 1.09 Å", "N1": "1 C at 1.33 Å and 1 N at 1.35 Å (C–N–N 106°)", "N2": "1 N at 1.35 Å and 2 C at 1.37 and 1.49 Å"}, "lowest_mixture_of_other_formulas": [{"formula": "CH4", "space_group": "I-43m", "share_of_atoms": 0.35, "formation_energy_eV_per_atom": -0.258, "structure_is_from": "the Materials Project"}, {"formula": "C", "share_of_atoms": 0.33}, {"formula": "NH3", "space_group": "P2_13", "share_of_atoms": 0.32, "formation_energy_eV_per_atom": -0.365, "structure_is_from": "the Materials Project"}], "energy_above_that_mixture_meV_per_atom": 154}, "measured": ["Measured at an unlisted temperature: a = 6.909 Å, b = 7.919 Å, c = 10.003 Å, α = 67.31°, β = 89.29° and γ = 65.61° (Frizzo et al., RSC Adv., 2014; COD 7217886). The relaxed volume is 7.8% smaller. In the measured cell, the relaxed fractional coordinates put every atom but H within 0.20 Å of its measured place, and every H within 0.38 Å. A measured place of H is often rough, above all where it was found with X-rays, which hardly see H and put it too near the atom that it is bonded to."], "notes_on_the_results": {"notes": ["DFT reaches this structure both by itself and after a learned potential has taken the relaxation's first steps. No distortion of lower symmetry was looked for, except any that an order of spins or orbitals brings, so the crystal may be unstable against one.", "Its volume ends 8% smaller than in the measured structure from which it began. The calculation leaves out thermal and zero-point expansion.", "The strongest bonds, judged by their lengths, form separate C₂₀H₂₆N₄ groups, and the shortest contact between those is H–H at 2.41 Å. Between atoms other than H it is C–C at 3.30 Å.", "No moments survive from a start with parallel spins.", "The band gap is indirect, from the zone-boundary point k = (0.5, 0, −0.5) to Γ. The least direct gap lies at Γ. Here k is in the reciprocal axes of the conventional cell."]}, "run_times": {"relaxation_and_ground_state": ["The learned potential PET-MAD, first guess at the structure, which DFT may not use (50 atoms): 21 s on 4 vCPUs (Intel Xeon).", "r²SCAN+rVV10 single point, 2 runs (50 atoms, 24 k-points, spin-polarised): 9 to 11 s each on 16 vCPUs (AMD EPYC).", "r²SCAN+rVV10 relaxation, 4 runs (50 atoms): from 11 s (18 k-points, 5 steps) to 27 s (24 k-points, 15 steps) on 16 vCPUs (AMD EPYC), summing to 73 s.", "r²SCAN+rVV10 single point with band energies, 3 runs (50 atoms, 24 k-points): from 8 s (bands at 105 k-points) to 8 s (bands at 15 k-points) on 16 vCPUs (AMD EPYC), summing to 24 s.", "Together these used 33 vCPU-minutes."]}}